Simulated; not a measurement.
{"material": "amorphous Sn₆₉Zn₁₆Ga₁₅ oxide", "family": "amorphous oxide semiconductors", "design": {"base": "Sn", "second": "Ga", "second_percent": 15, "third": "Zn", "third_percent": 16, "fourth": null, "fourth_percent": 0}, "nominal_atomic_percent": {"Ga": 5.42, "O": 63.83, "Sn": 24.95, "Zn": 5.79}, "method": "One cell of this glass, which learned potentials quenched from the melt and DFT then relaxed. One cell's values scatter about the glass's. Springs kept the hot anions from pairing. So fast a quench leaves more disorder than a real glass has, and the composition may really crystallise or unmix. VASP then calculated the cells in r²SCAN+rVV10 at one k-point, without spin. A cell counts as relaxed if no force is over 0.15 eV/Å. A learned potential proposes how the ions follow a strain or a field, and directions in which it slides are pinned. That can leave one cell's modulus a fifth too high. The moduli are Voigt's averages, an upper bound. Neighbours are counted within 1.32 times the cation's usual distance to its three nearest anions, and their means are over the cations. The mean bond length averages each kind of bond's median. The formation energy is from the elements' crystals and molecules, whose runs had their own cutoff and k-meshes, with no correction. The electrons' responses are plain r²SCAN's. ε∞ is from our DFT code, by perturbation theory on a 3×3×3 mesh, with the cells as VASP had relaxed them. The ions' part of κ is VASP's, with Born charges from a finite field at one k-point. The spectrum is VASP's, of independent electrons on a 3×3×3 mesh, with the empty bands raised by HSE06's shift. Tauc's line is fitted where α is 30,000 to 200,000 per cm, and no gap is given where it ends well below the cells' lowest transitions. The index is at 633 nm, from our DFT code's ε∞, with that spectrum's dispersion.", "check_against_measurements": {"summary": "Against measurements on dense films and bulk glasses of oxides and oxynitrides, this method's mean error, and its root-mean-square error in a change, were: density 1% low and 5% (45 cases); Young's modulus 18% low and 21% (29 cases); index 1% high and 3% (34 cases); dielectric constant κ 3% low and 37% (76 cases); Tauc gap 13% low and 23% (31 cases, and 1 with no value). Over amorphous materials of all sorts, they were 1% high and 2% for 50 bond lengths, and 1% high and 13% for 53 coordination numbers. No formation energy or thermal conductivity was compared. Those cases had ε∞ from VASP's finite field at one k-point, so the index and κ with our DFT code's ε∞ haven't been compared with measurements.", "properties": {"density": {"bar": "met", "least_change_taken_as_resolved": "12%"}, "Young's modulus": {"bar": "missed, with an error in a change of 21% (23% among films), against a bar of 11% and 64% for predicting no change", "least_change_taken_as_resolved": "26%"}, "refractive index": {"bar": "missed, with an error in a change of 4.1% among films, against a bar of 3.5% and 19% for predicting no change", "least_change_taken_as_resolved": "7%"}, "dielectric constant κ": {"bar": "missed, with an error in a change of 37% (45% among films), against a bar of 15% and 90% for predicting no change", "least_change_taken_as_resolved": "57%"}, "mean bond length": {"bar": "missed, with an error in a change of 2.7% among films, against a bar of 2% and 22% for predicting no change", "least_change_taken_as_resolved": "4%"}, "mean coordination number": {"bar": "missed, with an error in a change of 13% (15% among films), against a bar of 10% and 69% for predicting no change", "least_change_taken_as_resolved": "17%"}}}, "atoms_in_the_cell": {"Ga": 6, "O": 64, "Sn": 25, "Zn": 5}, "density_g_per_cm3": 6.27, "youngs_modulus_gpa": 107.96, "mean_coordination": 5.556, "mean_bond_length_angstrom": 2.039, "formation_energy_ev_per_atom": -1.75, "static_dielectric_constant": 15.891, "refractive_index": 2.094, "bulk_modulus_gpa": 107.073, "shear_modulus_gpa": 40.527, "electronic_dielectric_constant": 4.185, "hse06_gap_between_levels_at_gamma_ev": 2.443, "failures": [], "structure_from_the_learned_potential": {"cubic_cell_side_angstrom": 10.802, "positions_angstrom": {"Ga": [[5.063, 2.24, 3.552], [8.93, 2.231, 10.226], [10.294, 7.664, 1.24], [1.817, 6.952, 3.055], [7.508, 3.169, 2.189], [9.021, 10.179, 7.002]], "O": [[4.47, 7.082, 8.762], [8.82, 8.608, 8.063], [1.987, 5.104, 4.761], [6.47, 5.811, 6.821], [9.414, 8.413, 2.725], [3.609, 3.208, 2.935], [9.323, 6.073, 1.031], [4.6, 1.803, 10.701], [10.097, 9.492, 5.604], [8.813, 1.206, 6.172], [5.292, 1.129, 6.805], [7.064, 7.762, 10.256], [5.892, 8.927, 3.615], [3.823, 5.004, 6.795], [4.673, 6.935, 0.642], [8.801, 3.559, 0.831], [2.815, 0.145, 8.435], [4.912, 8.812, 6.283], [2.912, 8.441, 10.317], [6.251, 4.368, 1.251], [7.043, 1.9, 10.19], [7.674, 10.147, 0.913], [7.93, 4.827, 3.155], [1.784, 10.792, 0.099], [3.083, 2.692, 8.173], [8.472, 4.199, 6.189], [6.051, 3.208, 8.168], [5.56, 3.54, 4.912], [1.039, 8.124, 4.285], [2.188, 10.495, 5.8], [2.427, 0.454, 2.417], [10.777, 6.071, 3.246], [4.782, 0.563, 4.203], [8.089, 7.105, 4.946], [2.732, 7.312, 6.368], [10.114, 1.123, 0.118], [6.88, 7.23, 2.107], [6.309, 1.816, 2.289], [7.783, 10.597, 4.054], [0.034, 6.887, 6.424], [1.817, 2.599, 0.334], [9.19, 5.831, 8.885], [10.58, 0.164, 2.845], [3.289, 5.829, 2.633], [9.033, 2.628, 3.262], [8.879, 3.101, 8.577], [7.165, 10.2, 6.821], [0.279, 1.961, 5.191], [5.293, 6.234, 4.475], [0.829, 3.372, 2.485], [6.713, 5.119, 9.691], [3.008, 2.332, 5.524], [6.16, 10.086, 9.424], [0.671, 8.952, 7.995], [1.591, 5.603, 0.598], [1.461, 6.284, 8.663], [8.571, 0.317, 8.779], [3.808, 4.456, 10.484], [1.222, 8.078, 1.613], [4.728, 9.787, 0.908], [0.256, 1.306, 7.899], [0.751, 3.882, 6.98], [10.01, 8.406, 10.367], [3.308, 8.395, 3.029]], "Sn": [[1.335, 8.766, 6.136], [5.621, 3.506, 10.28], [9.89, 4.487, 2.356], [9.968, 2.714, 6.893], [7.776, 4.765, 8.029], [4.568, 3.057, 6.749], [2.747, 9.496, 1.409], [2.636, 4.133, 1.429], [6.662, 0.882, 8.231], [7.177, 5.322, 4.944], [2.944, 6.351, 10.098], [5.112, 8.484, 10.148], [4.931, 7.277, 2.704], [9.921, 7.551, 4.555], [7.594, 9.161, 2.632], [7.353, 6.032, 0.56], [5.948, 10.155, 5.278], [4.732, 6.928, 6.717], [1.95, 1.351, 6.952], [1.72, 5.552, 6.715], [0.693, 1.271, 1.497], [2.864, 1.541, 9.839], [8.237, 9.392, 9.876], [10.344, 7.316, 8.471], [9.498, 0.936, 4.262]], "Zn": [[1.45, 3.292, 4.473], [5.995, 0.544, 0.728], [1.671, 9.652, 9.355], [2.881, 0.328, 4.199], [3.875, 4.801, 4.31]]}}, "structure_relaxed_by_dft": {"cubic_cell_side_angstrom": 10.785, "positions_angstrom": {"Ga": [[5.013, 2.223, 3.563], [8.912, 2.213, 10.21], [10.298, 7.631, 1.233], [1.809, 6.92, 3.086], [7.492, 3.126, 2.206], [9.016, 10.167, 7.009]], "O": [[4.479, 7.065, 8.747], [8.778, 8.571, 8.045], [1.992, 5.14, 4.74], [6.467, 5.83, 6.819], [9.407, 8.401, 2.709], [3.582, 3.213, 2.926], [9.315, 6.047, 1.029], [4.575, 1.797, 10.675], [10.072, 9.51, 5.577], [8.806, 1.216, 6.177], [5.281, 1.151, 6.82], [7.065, 7.741, 10.267], [5.872, 8.933, 3.596], [3.81, 5.019, 6.798], [4.655, 6.934, 0.648], [8.771, 3.549, 0.826], [2.853, 0.141, 8.388], [4.903, 8.809, 6.265], [2.903, 8.431, 10.275], [6.224, 4.342, 1.273], [7.014, 1.892, 10.169], [7.66, 10.128, 0.909], [7.927, 4.794, 3.167], [1.762, 10.766, 0.067], [3.075, 2.707, 8.165], [8.465, 4.209, 6.177], [6.045, 3.247, 8.153], [5.562, 3.546, 4.903], [1.032, 8.134, 4.275], [2.174, 10.478, 5.78], [2.475, 0.458, 2.364], [10.744, 6.054, 3.258], [4.748, 0.556, 4.248], [8.06, 7.114, 4.918], [2.725, 7.329, 6.376], [10.058, 1.088, 0.177], [6.866, 7.2, 2.123], [6.268, 1.789, 2.296], [7.792, 10.568, 4.049], [0.015, 6.88, 6.405], [1.799, 2.597, 0.321], [9.16, 5.819, 8.881], [10.648, 0.143, 2.886], [3.291, 5.832, 2.613], [9.041, 2.574, 3.239], [8.863, 3.094, 8.564], [7.155, 10.192, 6.814], [0.296, 1.977, 5.192], [5.281, 6.241, 4.475], [0.831, 3.388, 2.474], [6.698, 5.116, 9.695], [3.024, 2.379, 5.516], [6.154, 10.053, 9.391], [0.622, 8.965, 7.972], [1.565, 5.6, 0.583], [1.45, 6.299, 8.651], [8.577, 0.316, 8.779], [3.793, 4.458, 10.46], [1.244, 8.043, 1.611], [4.723, 9.758, 0.895], [0.289, 1.316, 7.896], [0.744, 3.907, 6.988], [10.009, 8.388, 10.346], [3.301, 8.427, 3.045]], "Sn": [[1.317, 8.758, 6.131], [5.602, 3.504, 10.273], [9.866, 4.467, 2.35], [9.965, 2.72, 6.891], [7.747, 4.756, 8.024], [4.565, 3.079, 6.746], [2.742, 9.465, 1.372], [2.617, 4.132, 1.414], [6.649, 0.875, 8.231], [7.158, 5.321, 4.939], [2.939, 6.348, 10.083], [5.122, 8.461, 10.125], [4.913, 7.286, 2.708], [9.899, 7.548, 4.542], [7.583, 9.14, 2.622], [7.342, 6.003, 0.582], [5.958, 10.143, 5.265], [4.726, 6.929, 6.708], [1.97, 1.362, 6.911], [1.722, 5.56, 6.703], [0.706, 1.255, 1.495], [2.842, 1.536, 9.804], [8.234, 9.367, 9.866], [10.319, 7.299, 8.462], [9.516, 0.902, 4.278]], "Zn": [[1.48, 3.295, 4.439], [5.964, 0.538, 0.74], [1.691, 9.635, 9.29], [2.882, 0.12, 4.127], [3.879, 4.799, 4.292]]}}, "run_times": ["r²SCAN response to a field in our DFT code, 4 runs (100 to 102 atoms): 27 to 30 s each on one H100."]}